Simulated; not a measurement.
{"formula": "Ba4LaMg5", "space_group": "P4/mmm", "property": "orbital make-up of the electronic states", "method": {"name": "r²SCAN, with Löwdin's projections of the states", "program": "our DFT code", "known_error": "In our tests on 61 crystals, our DFT code and VASP agreed within 0.05 eV on a centre and 1 point on a share nine times in ten, but another choice of orbitals often changes a share by 10 to 60% of itself, and typically moves a centre by 0.1 eV, or by 0.3 for an early metal's d and 0.7 for a metal's p."}, "notes": ["Our DFT code projects the states on free atoms' orbitals, made orthogonal by Löwdin's method, and our own script averages over energy, so counts and shares are approximate.", "A shell's centre is the mean energy of the middle 80% of its filled states, over all its element's atoms, and its marks are the means around their 10% and 90% points. Its count includes its share of the bonds, so a formally empty shell has one too.", "Energies are from the Fermi level, and states are counted down to −12 eV, or −17 for Ba 5p and La 5d. A shell may have gaps between its marks, so its centre is a mean and needn't be a level. Weight in a distant band can pull a mark far out, and the centre too.", "Densities of states are of both spins, and are converged to about 5%, except beside narrow peaks and in dips. Those at the Fermi level are averaged over about 0.1 eV, so beside a steep edge they take in its tail.", "The rest of the states lies in shells that aren't named, such as most elements' outer s, or in no orbital, as between the atoms. Most metals' empty p shells aren't projected on, so their neighbours' counts and shares take in part of that weight.", "The empty d shell of Ba is projected on for the shares, and not for the counts.", "The d shells of Ba and La are wide enough to take in part of the neighbours' states, so their weight in the filled states and at the Fermi level can be too high.", "The f shell of La is empty in the free atom, so its count is mixed in from other states, and its weight in the filled states and at the Fermi level depends much on the projection.", "These states are calculated without spin–orbit coupling, which would split Ba 5p."], "caution": "The crystal's structure or ground state is in some doubt; see the notes after the results.", "values": {"filled_shells": {"Ba 5p": {"electrons_per_atom": 6.0, "centre_eV": -14.21, "lower_mark_eV": -14.4, "upper_mark_eV": -14.0}, "La 5d": {"electrons_per_atom": 2.9, "centre_eV": -1.02, "lower_mark_eV": -2.6, "upper_mark_eV": -0.2}, "La 4f": {"electrons_per_atom": 0.1, "centre_eV": -0.49, "lower_mark_eV": -1.5, "upper_mark_eV": -0.1}}, "states_at_the_fermi_level_per_eV_per_atom": 0.78, "mean_states_per_eV_per_atom_in_ranges_from_the_fermi_level": {"−1.5 to 0 eV": 0.72, "−0.3 to 0 eV": 0.94, "0 to 0.3 eV": 0.81, "0 to 1.5 eV": 0.9}, "shares_at_the_fermi_level_percent": {"Ba 5d": 52, "La 5d": 17, "La 4f": 2, "the rest": 30}, "states_at_the_fermi_level_per_eV_per_atom_of_its_element": {"Ba 5d": 1.01, "La 5d": 1.3, "La 4f": 0.12}}, "structure": {"cell": {"a": 4.259, "c": 21.866}, "sites": [["Ba", "2g", 0, 0, 0.1884], ["Ba", "2g", 0, 0, 0.3963], ["La", "1a", 0, 0, 0], ["Mg", "1d", 0.5, 0.5, 0.5], ["Mg", "2h", 0.5, 0.5, 0.0806], ["Mg", "2h", 0.5, 0.5, 0.2934]], "relaxed_in": "r²SCAN", "starting_structure": "a calculated one from the Alexandria database"}, "ground_state": {"method": "r²SCAN", "program": "our DFT code", "energy_above_hull_meV_per_atom": 33, "magnetic_order": "ferromagnetic", "kind_of_order_is_decided_in_this_method": false}, "notes_on_the_results": {"notes": ["Within 1.5 eV of the Fermi level the density of states, per eV and atom and averaged over about 0.1 eV, is highest (1.87) at the upper end of that range. Within 1.5 eV of the Fermi level it is lowest (0.18) at the lower end of that range.", "The remaining notes are on the crystal's structure and ground state.", "The magnetic order is undecided, since a rougher run with opposed spins, which are slight within the atomic spheres, ended near or below parallel spins and wasn't followed up. DFT often gives a metal weak moments that the real one lacks, so this one's may not be real."]}, "run_times": {"this_property": ["Our DFT code, r²SCAN single point with density of states, 8 runs (10 atoms, 768-point k-mesh for the density of states, spin-polarised): from 29 s (192 k-points) to 90 s (507 k-points) on 16 vCPUs (AMD EPYC), summing to 8.0 min.", "Of these, the runs added for the analysis of the shells (methods run: r²SCAN) used 65 vCPU-minutes.", "Of these, the runs added for the analysis of the Fermi level (methods run: r²SCAN) used 62 vCPU-minutes.", "A calculation may also rest on runs that weren't added for it."]}}